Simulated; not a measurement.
{"formula": "C7H16N6O3", "space_group": "P-1", "property": "band gap", "method": {"name": "HSE06, without phonons or spin–orbit coupling, but for the values that name the coupling", "program": "dft", "known_error": "In our tests on crystals of molecules or rare-gas atoms, HSE06's gap was 2 to 4.6 eV narrower than our G₀W₀'s and 3.8 narrower than one measured band gap, though 0.3 above one edge of absorption."}, "notes": ["Coordinates of k are in the reciprocal axes of the conventional cell."], "structure": {"cell": {"a": 7.177, "b": 7.561, "c": 11.086, "alpha": 103.5, "beta": 100.42, "gamma": 111.55}, "sites": [["C", "2i", 0.0641, 0.0814, 0.3032], ["C", "2i", 0.0695, 0.9489, 0.8214], ["C", "2i", 0.1146, 0.811, 0.8738], ["C", "2i", 0.1855, 0.1359, 0.9216], ["C", "2i", 0.2068, 0.7644, 0.4461], ["C", "2i", 0.3161, 0.7741, 0.5773], ["C", "2i", 0.4335, 0.2494, 0.1405], ["H", "2i", 0.0569, 0.6507, 0.8287], ["H", "2i", 0.095, 0.3212, 0.8553], ["H", "2i", 0.1572, 0.3888, 0.371], ["H", "2i", 0.2052, 0.6646, 0.6091], ["H", "2i", 0.245, 0.0551, 0.5188], ["H", "2i", 0.2516, 0.2917, 0.4824], ["H", "2i", 0.2331, 0.6743, 0.2118], ["H", "2i", 0.2491, 0.4294, 1.0148], ["H", "2i", 0.2148, 0.2427, 0.686], ["H", "2i", 0.305, 0.7722, 0.1071], ["H", "2i", 0.3518, 0.3019, 0.2042], ["H", "2i", 0.377, 0.9231, 0.6492], ["H", "2i", 0.4445, 0.731, 0.5712], ["H", "2i", 0.453, 0.2925, 0.728], ["H", "2i", 0.4585, 0.6225, 0.8789], ["H", "2i", 0.5213, 0.1809, 0.1867], ["O", "2i", 0.1363, 0.6089, 0.3496], ["O", "2i", 0.3239, 0.6827, 0.1557], ["O", "2i", 0.3401, 0.279, 0.6563], ["N", "2i", 0.0659, 0.9151, 0.3197], ["N", "2i", 0.1728, 0.2682, 0.3903], ["N", "2i", 0.1856, 0.9297, 0.4369], ["N", "2i", 0.2072, 0.3235, 0.9266], ["N", "2i", 0.2459, 0.9007, 0.993], ["N", "2i", 0.2889, 0.0999, 0.02]], "relaxed_in": "r²SCAN+rVV10", "starting_structure": "a measured one from the Crystallography Open Database"}, "values": {"band_gap_eV": 4.03, "gap_type": "direct", "valence_top_at": "Γ", "conduction_bottom_at": "Γ", "least_direct_gap_eV": 4.03, "band_gap_with_spin_orbit_eV": 4.04}, "ground_state": {"method": "r²SCAN+rVV10", "program": "dft", "energy_above_hull_meV_per_atom": 155, "band_gap_eV": 3.19, "magnetic_order": "none"}, "notes_on_the_results": {"notes": ["The valence bands are as high at a point near k = (−0.23, 0.23, 0.43), to within 0.01 eV.", "The gap with spin–orbit coupling is HSE06's, plus the 0.01 eV that the coupling adds to the gap in r²SCAN on this structure.", "The remaining notes are on the crystal's structure and ground state.", "Its volume ends 8% smaller than in the measured structure from which it began. The calculation leaves out thermal and zero-point expansion."]}, "run_times": {"this_property": ["HSE06 single point with band energies (64 atoms, 18 k-points, bands at 7 k-points): 27 s on 32 vCPUs (Intel Xeon).", "r²SCAN single point, 2 runs (64 atoms): 7 s (18 k-points) and 24 s (90 k-points) on 16 vCPUs (Intel Xeon).", "r²SCAN single point with band energies, 2 runs (64 atoms, 18 k-points): 24 s (bands at 38 k-points) and 39 s (bands at 93 k-points) on 16 vCPUs (Intel Xeon).", "r²SCAN+SOC single point with band energies (64 atoms, 18 k-points, with a search for the band edges over many further k-points): 32 s on 16 vCPUs (Intel Xeon).", "Together these used 48 vCPU-minutes.", "Of these, the runs added for a study of the band edges with spin–orbit coupling (methods run: r²SCAN, r²SCAN+SOC) used 34 vCPU-minutes.", "A calculation may also rest on runs that weren't added for it."]}}